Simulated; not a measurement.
{"property": "adsorption energy", "adsorbate": "ZnMe2", "adsorbate_name": "dimethylzinc", "adsorbate_formula": "C2H6Zn", "surface": "bare cubic TaN(100), distorted", "definition": "The energy of the slab with one adsorbate, less those of the relaxed clean slab and the free adsorbate, so that a negative one means binding. It has no zero-point, thermal or spin–orbit term.", "method": "Plane-wave PAW DFT, with a dipole correction and Gaussian smearing of 0.2 eV, extrapolated to none. r²SCAN+rVV10 relaxed the slabs at a cutoff of 570 eV with a Γ-centred 3×3 mesh. rev-vdW-DF2 and vdW-DF2 each relaxed the lowest structure and its references again, with no search of its own (so a looser form may be lower in it) and with the slab scaled to its own lattice, at 510 eV (570 for vdW-DF2). The free adsorbate is in a box, at Γ with 0.01 eV of smearing, relaxed from a conformer that the learned potential OrbMol chose. The DFT code's cutoffs are the middle of a smooth edge, and its single points have its search for lower electronic states. The slab's runs have no spin.", "slab": "The slab was cut from the bulk crystal, with 3 atomic layers. The lowest is held at the bulk's places. The best arrangements from annealing with the learned potential PET-MAD-S were at most 0.01 eV lower in DFT. Its cell has 48 Ta and 48 N, and one adsorbate on one side, which is 0.65 per nm².", "search": "The learned potential PET-MAD with D3 and another learned potential proposed poses from 240 starts and 48 further moves. DFT took a few steps in 10 trials, and went on to relax 5. The search was for the whole molecule, and didn't look for its reactions, whose products may lie much lower. Starts were put in contact, so a barrier may lie between the gas and a structure here.", "known_errors": "Against 5 measured energies of small molecules on RuO₂, IrO₂ and TiN, r²SCAN+rVV10 failed our check. It missed them by 0.47 eV on average (41% of their mean), mostly binding too strongly. The other methods' errors in the energies were 31% in rev-vdW-DF2, 17% in vdW-DF2 and 36% in RPBE. None of those adsorbates had Zn. Against the RPA on its own structures, on Cu, Ru, Mo and TiN, r²SCAN+rVV10 bound molecules more strongly by 0.42 eV on average (44%, in 38 cases), and atoms and radicals by 0.45 eV (12%, in 17). rev-vdW-DF2 did so by 21% and 13%. In 70 random cases, two searches that were at least as thorough as this one differed by over 0.05 eV in five (by up to 1.2 eV, or about 50%), and in a sixth only one of them found a minimum with the molecule whole. So a lower structure is missed in a few per cent or more. In 25 cases, 1.3 to 2 times the area moved the energy by 0.02 eV on average (1%), and 0.19 at most. On ten metallic faces two more held layers moved CO's and O's energies by 0.06 eV on average (2%), and by 0.13 at most. ", "notes": ["Real cubic TaN has vacancies. This perfect, thin slab distorts, which lifts one top N in four and lowers the energy by about 0.17 eV for each top Ta. That pattern is this cell's, not a measured one, and an adsorbate can change it.", "The energies here count from a higher, metastable form."], "adsorption_energy_eV": {"r²SCAN+rVV10": -1.26, "rev-vdW-DF2": -0.93, "vdW-DF2": -0.37}, "agreement": "The 3 functionals agree on the sign. They span 0.89 eV, or 71% of r²SCAN+rVV10's value.", "log10_of_the_desorption_rate_per_s": {"about": "Only an estimate, which takes the binding energy for the barrier. Its prefactor of 1e16 per second is assumed, and could be off by two or three powers of ten. Each 0.1 eV of error in the energy is about another, and r²SCAN+rVV10 mostly binds too strongly, so the true rate is probably higher, and may lie outside the range. A reaction may come first.", "150 °C": {"r²SCAN+rVV10": 1, "range_over_the_functionals": [1, 12]}, "300 °C": {"r²SCAN+rVV10": 5, "range_over_the_functionals": [5, 13]}}, "in_r²SCAN+rVV10": {"geometry": {"about": "A bond here is a distance within 0.4 Å of the sum of two covalent radii, or 0.3 Å with H.", "binding": "Its Zn is bonded to 1 N of the surface; 2 of its H are each bonded to 1 Ta of the surface; 2 of its C are each bonded to 1 Ta of the surface.", "bonds_to_the_surface": {"adsorbate Zn (which had bonds to 2 C) to surface N (which had bonds to 5 Ta)": {"ang": [2.02], "bond_index_ICOBI": [0.14]}, "adsorbate H (which had bonds to 1 C) to surface Ta (which had 5 N among its neighbours)": {"ang": [2.22, 2.26], "bond_index_ICOBI": [0.06, 0.06]}, "adsorbate C (which had bonds to 3 H and 1 Zn) to surface Ta (which had 5 N among its neighbours)": {"ang": [2.7, 2.73], "bond_index_ICOBI": [0.22, 0.21]}}, "height_of_its_lowest_Zn_over_the_outermost_N_ang": 1.58, "its_most_changed_bonds_free_and_adsorbed_ang": {"Zn–C": [[1.914, 2.002], [1.914, 1.998]], "C–H": [[1.092, 1.108], [1.092, 1.104], [1.092, 1.095], [1.092, 1.094]]}, "angles_free_and_adsorbed_deg": {"at its bonded Zn": [[180.0], [139.2]]}, "largest_move_in_the_slab_but_for_H_ang": {"N": 0.42}, "shortest_distance_to_its_periodic_images_ang": 8.34}, "parts_of_the_energy_eV": {"straining_the_slab": 0.32, "straining_the_adsorbate": 0.66, "joining_the_two_in_those_shapes": -2.24}, "rVV10's_term_within_the_whole_eV": -0.49, "bader_charges_e": {"net_on_the_adsorbate's_atoms": -0.13, "at_its_closest_bonds_before_and_after": {"adsorbate Zn (which had bonds to 2 C)": [0.8, 0.81], "surface N (which had bonds to 5 Ta)": [-1.77, -1.8], "adsorbate H (which had bonds to 1 C)": [-0.01, -0.05], "adsorbate C (which had bonds to 3 H and 1 Zn)": [-0.37, -0.44]}}, "dipole_of_the_free_adsorbate_debye": 0.0, "work_function_clean_and_covered_eV": [3.35, 3.27], "d_band_centre_of_the_clean_site_from_the_fermi_level_eV": {"Ta": 0.56}, "other_relaxed_structures": [{"binding": "Its Zn is bonded to 1 N and 2 Ta of the surface; 2 of its C are each bonded to 1 Ta of the surface.", "closest_bonds": ["adsorbate Zn (which had bonds to 2 C) to surface Ta (which had 5 N among its neighbours), 2.78 Å", "adsorbate Zn (which had bonds to 2 C) to surface Ta (which had 5 N among its neighbours), 2.78 Å"], "energy_from_the_same_zero_eV": -1.17}, {"binding": "It is split into CH3Zn (bonded to the surface's N) and CH3 (bonded to the surface's Ta). Within the adsorbate 1 Zn–C bond opened.", "energy_from_the_same_zero_eV": -1.16}], "structure": {"about": "In Å, from the slab's nearest atom, with z along the outward normal.", "cell_ang": [[12.409, 0.0, 0.0], [0.0, 12.409, 0.0], [0.0, 0.0, 26.0]], "adsorbate": ["Zn 0.07 -0.05 2.02", "C 1.28 1.40 2.70", "H 1.93 0.87 3.40", "H 0.64 2.09 3.26", "H 1.99 2.07 2.18", "C -1.26 -1.36 2.73", "H -0.67 -2.09 3.29", "H -1.87 -0.77 3.43", "H -2.02 -1.99 2.22"], "nearest_atoms_of_the_slab": ["N 0.00 0.00 0.00", "Ta 1.65 1.62 0.03", "Ta -1.65 -1.58 0.03", "N -3.07 -3.16 0.49", "N 3.22 3.10 0.41", "N -3.15 0.00 0.31", "N 0.00 3.10 0.16", "N 3.09 -0.06 0.31", "Ta 1.75 -1.74 0.02", "N 0.04 -3.14 0.11", "Ta -1.70 1.66 -0.01", "Ta 1.66 4.57 -0.02", "Ta -4.56 -1.66 -0.02", "Ta 4.58 1.48 -0.04", "Ta -1.62 -4.68 -0.04"]}}, "as_the_other_functionals_relaxed_it": {"rev-vdW-DF2": {"lattice_longer_by_percent": 0.4, "bond_from_its_Zn_to_N_ang": 2.06}, "vdW-DF2": {"lattice_longer_by_percent": 2.9, "binding": "1 of its C is bonded to 1 Ta of the surface.", "bond_from_its_C_to_Ta_ang": 2.78, "clean_slab's_largest_move_from_r²SCAN+rVV10's_scaled_one_ang": 0.5, "note": "Relaxed again without the adsorbate, its slab ended 0.05 eV below its first form in this functional, and its energies count from that lower one."}}, "orbital_levels_from_the_vacuum_eV": {"about": "An empty level within 1.2 eV of the vacuum is left out.", "r²SCAN+rVV10": {"free_adsorbate": {"highest_filled": -6.28}}}, "runs_below": "They are those on the slab with its adsorbate, and any that ran out of memory. The references' had like inputs, and are left out with their warnings. The first steps were stopped after six on purpose, which the DFT code can call a failure.", "run_times": ["run in the DFT code that needed more memory, 16 runs: 126 to 795 s each on 8 vCPUs (AMD EPYC, Intel Xeon).", "relaxations with a learned potential, and not DFT (105 atoms): 32 s on one shared H100.", "search for poses with the learned potential PET-MAD-S 1.6.0 and D3 (105 atoms): 1,066 s on 16 vCPUs (Intel Xeon).", "r²SCAN+rVV10 first steps from several poses in the DFT code, 3 runs (105 atoms): 1,232 to 3,501 s each on 16 vCPUs (Intel Xeon).", "r²SCAN+rVV10 relaxation, 5 runs (105 atoms): 511 to 3,513 s each on 16 vCPUs (AMD EPYC, Intel Xeon).", "r²SCAN+rVV10 single point, 3 runs (105 atoms): 784 to 4,021 s each on 16 vCPUs (Intel Xeon).", "rev-vdW-DF2 relaxation (105 atoms): 1,141 s on 16 vCPUs (Intel Xeon).", "rev-vdW-DF2 single point (105 atoms): 209 s on 16 vCPUs (Intel Xeon).", "vdW-DF2 relaxation (105 atoms): 2,887 s on 16 vCPUs (AMD EPYC).", "vdW-DF2 single point (105 atoms): 377 s on 16 vCPUs (Intel Xeon)."]}